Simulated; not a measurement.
{"formula": "Bi2Cu5B4O14", "space_group": "P-1", "property": "relaxed structure and formation energy", "method": {"name": "r²SCAN", "program": "dft", "known_error": "On oxides and halides in our tests, it missed measured formation enthalpies by 0.07 eV per atom and volumes by 1% on average. Its competing phases and elements may have used any of our builds. Put on one zero, their energies agreed within 0.13 meV per atom in nine of ten, but about one magnetic run in fifty ended in another state."}, "notes": ["The values with spin–orbit coupling rest on a further run, with no atom moved and the spins started along c. All the others leave it out. In our tests on four compounds of Pb, formation energies lay 0.12 eV per atom below measured enthalpies on average without the coupling, and 0.03 below with it.", "The hull is built from a list of measured and predicted phases of these elements, in the same method. Most of those were relaxed by a learned potential and then loosely by DFT, which in a few left the potential's cell as it was.", "In our tests the cohesive energies of 22 transition metals missed by 0.4 eV per atom on average, and a compound carries its elements' errors in proportion.", "Without spin–orbit coupling, which lowers free atoms of Tl, Pb, Bi and Po, the cohesive energy is too high.", "A label such as Cu1 counts that element's sites, in the structure's order.", "Our list of phases has no other structure of this formula, so none was compared.", "r²SCAN binds monovalent Cu in oxides too weakly against divalent Cu and the metal, by about 0.1 eV for each Cu atom in our test against measurement. So it makes Cu₂O unstable against CuO and Cu, though the real one is stable.", "r²SCAN can choose the wrong magnetic order, or give one to a crystal that really has none."], "caution": "Some of these results are doubtful; see the notes after them.", "structure": {"cell": {"a": 3.525, "b": 9.123, "c": 10.129, "alpha": 68.03, "beta": 81.93, "gamma": 83.18}, "sites": [["Bi", "2i", 0.0104, 0.3551, 0.3275], ["Cu", "1a", 0, 0, 0], ["Cu", "1e", 0.5, 0.5, 0], ["Cu", "1f", 0.5, 0, 0.5], ["Cu", "2i", 0.4494, 0.8216, 0.8475], ["B", "2i", 0.0124, 0.8663, 0.3087], ["B", "2i", 0.3672, 0.7053, 0.1683], ["O", "2i", 0.0663, 0.1273, 0.5585], ["O", "2i", 0.1023, 0.0116, 0.8086], ["O", "2i", 0.1454, 0.3431, 0.118], ["O", "2i", 0.215, 0.7298, 0.294], ["O", "2i", 0.3874, 0.8276, 0.0399], ["O", "2i", 0.4426, 0.8031, 0.6648], ["O", "2i", 0.4905, 0.5534, 0.178]], "relaxed_in": "r²SCAN", "before_relaxation": {"source": "a calculated one from the Open Quantum Materials Database", "space_group": "P1", "cell": {"a": 3.456, "b": 9.002, "c": 10.163, "alpha": 68.41, "beta": 83.96, "gamma": 84.94}, "sites": [["Bi", "1a", 0, 0, 0], ["Bi", "1a", 0.0404, 0.7221, 0.6643], ["Cu", "1a", 0.0261, 0.3623, 0.3316], ["Cu", "1a", 0.4766, 0.1764, 0.18], ["Cu", "1a", 0.5196, 0.3608, 0.8318], ["Cu", "1a", 0.5314, 0.8618, 0.3333], ["Cu", "1a", 0.5616, 0.5429, 0.4847], ["B", "1a", 0.0295, 0.4981, 0.0235], ["B", "1a", 0.039, 0.2281, 0.6408], ["B", "1a", 0.4106, 0.0691, 0.5021], ["B", "1a", 0.6605, 0.6564, 0.1633], ["O", "1a", 0.0924, 0.4938, 0.8918], ["O", "1a", 0.1321, 0.3725, 0.1413], ["O", "1a", 0.1613, 0.7094, 0.449], ["O", "1a", 0.2586, 0.0926, 0.6271], ["O", "1a", 0.4012, 0.1868, 0.3722], ["O", "1a", 0.4656, 0.1647, 0.998], ["O", "1a", 0.5069, 0.8079, 0.1527], ["O", "1a", 0.561, 0.9171, 0.5134], ["O", "1a", 0.5794, 0.5567, 0.6658], ["O", "1a", 0.6385, 0.5337, 0.2908], ["O", "1a", 0.8457, 0.6393, 0.0393], ["O", "1a", 0.8929, 0.0158, 0.2151], ["O", "1a", 0.9277, 0.3517, 0.5223], ["O", "1a", 0.9519, 0.23, 0.7725]]}}, "values": {"formation_energy_eV_per_atom": -1.602, "energy_above_hull_meV_per_atom": 28, "cohesive_energy_eV_per_atom": 5.14, "band_gap_eV": 1.48, "gap_is_direct": false, "least_direct_gap_eV": 1.52, "density_g_per_cm3": 5.58, "volume_Å3_per_atom": 11.93, "magnetic_order": "ferrimagnetic", "kind_of_order_is_decided_in_this_method": true, "net_moment_μB_per_formula_unit": 1.0, "formation_energy_with_spin_orbit_eV_per_atom": -1.568, "band_gap_with_spin_orbit_eV": 1.41, "dimensions_of_bonding": 3, "is_polar": false, "nearest_neighbours_Å": {"B–O": 1.36, "Cu–O": 1.89, "Bi–O": 2.15}, "neighbours": {"Bi": "6 O at 2.15 to 2.62 Å", "Cu1 and Cu3": "6 O (4 at 1.89 to 1.97 and 2 at 2.66 to 2.72 Å) [CuO₄ square, angles 82 to 98°; more O from 3.20 Å]", "Cu2": "6 O (2 at 1.94, 2 at 2.03 and 2 at 2.71 Å) and 2 Cu at 2.75 Å [CuO₄ square, angles 85 to 95°; 2 more O at 3.13 Å]", "Cu4": "5 O (4 at 1.91 to 1.95 and 1 at 2.63 Å) and 1 Cu at 2.75 Å [CuO₄ square, angles 83 to 96°; 1 more O at 2.94 Å]", "B1 and B2": "3 O at 1.36 to 1.41 Å", "O1": "1 B at 1.36 Å, 2 Cu at 1.97 and 2.66 Å and 1 Bi at 2.50 Å", "O2": "1 B at 1.36 Å and 2 Cu at 1.89 and 1.94 Å", "O3": "4 Cu (2 at 1.91 to 1.94 and 2 at 2.63 to 2.71 Å) and 1 Bi at 2.15 Å", "O4": "2 B at 1.40 and 1.41 Å (128° apart)", "O5": "1 B at 1.36 Å and 3 Cu (1 at 1.92, 1 at 1.95 and 1 at 2.72 Å)", "O6": "2 Cu at 1.92 and 1.95 Å (115° apart) and 2 Bi at 2.25 and 2.26 Å", "O7": "1 B at 1.37 Å, 1 Cu at 2.03 Å (B–O–Cu 118°) and 2 Bi at 2.53 and 2.62 Å"}, "shortest_distances_of_other_pairs_Å": {"Cu–B": 2.86, "Bi–Cu": 3.14, "Bi–Bi": 3.52}, "lowest_mixture_of_other_formulas": [{"formula": "CuO", "space_group": "C2/c", "share_of_atoms": 0.4, "formation_energy_eV_per_atom": -0.771, "structure_is_from": "the Materials Project"}, {"formula": "Bi3B5O12", "space_group": "Pnma", "share_of_atoms": 0.4, "formation_energy_eV_per_atom": -2.15, "structure_is_from": "the Materials Project"}, {"formula": "BiB3O6", "space_group": "Pca2_1", "share_of_atoms": 0.2, "formation_energy_eV_per_atom": -2.307, "structure_is_from": "the Materials Project"}], "energy_above_that_mixture_meV_per_atom": 28}, "notes_on_the_results": {"notes": ["DFT reaches this structure both by itself and after a learned potential has taken the relaxation's first steps. No distortion of lower symmetry was looked for, except any that an order of spins or orbitals brings, so the crystal may be unstable against one.", "The crystal's relaxation began in space group P1 with 25 atoms in the primitive cell, and ended within 0.03 Å of the higher symmetry of space group P-1.", "Through its 6 O, Bi shares edges with 2 Bi and 6 Cu, and corners with 3 B. Through its 5 to 6 O, each Cu shares edges with 0 to 4 Bi and 2 to 4 Cu, and corners with 2 to 6 Cu (Cu–O–Cu 96 to 154°) and 2 to 6 B. Through its 3 O, B1 shares corners with 1 Bi, 4 Cu and 1 B (B–O–B 128°). Through its 3 O, B2 shares corners with 2 Bi, 4 Cu and 1 B (B–O–B 128°).", "The formation energy is relative to rhombohedral Bi, fcc Cu, α-rhombohedral B and O₂ molecules.", "The band gap is indirect, from a point near k = (0.37, 0.19, −0.23) to Γ. Both edges of the gap belong to the minority spin. The least direct gap within one spin lies at the zone-boundary point k = (0.5, 0, 0.5). Here k is in the reciprocal axes of the conventional cell.", "Without a U, the gap in r²SCAN of a compound with moments on an open d shell can be several times too narrow."]}, "run_times": {"relaxation_and_ground_state": ["The learned potential PET-MAD, first guess at the structure, which DFT may not use (25 atoms): 17 s on 4 vCPUs (Intel Xeon).", "r²SCAN single point, 24 runs: from 10 s (25 atoms, 42 k-points, light settings) to 24 s (50 atoms, 20 k-points, spin-polarised, light settings) on 16 vCPUs (AMD EPYC), summing to 6.5 min.", "r²SCAN relaxation, 5 runs (25 atoms, spin-polarised): from 26 s (42 k-points, 6 steps) to 94 s (144 k-points, 2 steps) on 16 vCPUs, summing to 4.7 min.", "r²SCAN single point with band energies, 4 runs (25 atoms, spin-polarised): from 20 s (24 k-points, bands at 17 k-points) to 1.9 min (144 k-points, bands at 131 k-points) on 16 vCPUs (AMD EPYC), summing to 4.5 min.", "r²SCAN+SOC single point with band energies (25 atoms, 24 k-points, bands at 17 k-points): 3.1 min on 16 vCPUs (AMD EPYC).", "Together these used 5.0 vCPU-hours."]}}